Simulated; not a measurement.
{"formula": "Ag3O2(SeO4)", "space_group": "Cmc2_1", "property": "Bader charges", "method": {"name": "r²SCAN, with Bader's analysis of the density", "program": "our DFT code", "known_error": "In our tests on over 100 crystals, our DFT code's and VASP's mean charges of an element differed by 0.01 e in the median, and by about 0.3 e at most, in perchlorates, where our DFT code's match a calculation with all the electrons."}, "notes": ["Sites are numbered by element in the order of the structure's list, and are given only where an element's atoms differ by 0.05 e or more.", "A Bader charge is not an oxidation state: in a salt it's usually smaller, and in an alloy it also counts how the atoms share the space.", "Our own script averages the atoms' charges, and gives any maximum of the density on a bond between two like atoms of a non-metal or metalloid to those atoms.", "Electrons between the atoms, as in an electride, count as an atom's unless the density has a maximum there.", "The remaining notes are on the crystal's structure and ground state.", "Without a U, r²SCAN can turn an insulating oxide or halide with moments into a metal.", "r²SCAN can give a metal moments that are too large, or that the real one lacks, and can choose the wrong order."], "structure": {"cell": {"a": 8.808, "b": 11.22, "c": 5.705}, "sites": [["Ag", "4a", 0, 0.0248, 0], ["Ag", "8b", 0.2122, 0.3784, 0.017], ["Se", "4a", 0, 0.3376, 0.5055], ["O", "4a", 0, 0.2817, 0.7738], ["O", "4a", 0, 0.4835, 0.5062], ["O", "8b", 0.1528, 0.2878, 0.3627], ["O", "8b", 0.1606, 0.0131, 0.2537]], "relaxed_in": "r²SCAN", "starting_structure": "a calculated one from the Alexandria database"}, "values": {"mean_charges_e": {"Ag": 1.01, "Se": 2.9, "O": -0.99}, "charges_of_unlike_sites_e": {"Ag1": 1.13, "Ag2": 0.96, "O1": -1.08, "O2": -1.08, "O3": -1.07, "O4": -0.83}, "mean_basin_volumes_Å3": {"Ag": 16.7, "Se": 8.3, "O": 13.8}}, "ground_state": {"method": "r²SCAN", "program": "our DFT code", "energy_above_hull_meV_per_atom": 87, "magnetic_order": "antiferromagnetic"}, "run_times": {"this_property": ["Our DFT code, r²SCAN single point with Bader charges (20 atoms, 288 k-points, spin-polarised): 2.4 min on 16 vCPUs (AMD EPYC)."]}}